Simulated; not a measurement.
{"formula": "MoN", "space_group": "P6_3mc", "property": "vacancy", "of": {"defect": "N vacancy", "charge": 0}, "method": {"name": "r²SCAN supercell, relaxed in a fixed cell", "program": "dft", "known_error": "In 25 pure metals the vacancy's energy was 0.3 eV from the measured one on average and up to 1.1 eV off; no alloy or metallic compound was checked, and of magnetic compounds only two oxides, whose O vacancies were 0.3 and 0.9 eV too high."}, "notes": ["An element's sites are numbered in the order in which the structure lists them."], "structure": {"cell": {"a": 5.737, "c": 5.638}, "sites": [["Mo", "2a", 0, 0, 0], ["Mo", "6c", 0.4858, 0.5142, 0.0066], ["N", "2b", "1/3", "2/3", 0.7313], ["N", "6c", 0.1665, 0.8335, 0.263]], "relaxed_in": "r²SCAN", "starting_structure": "a measured one from the Crystallography Open Database"}, "values": {"formation_energy_with_its_atom_put_in_its_element_eV": null, "element_as": null, "change_of_net_moment_muB": null}, "ground_state": {"method": "r²SCAN", "program": "dft", "energy_above_hull_meV_per_atom": 33, "magnetic_order": "none"}, "notes_on_the_results": {"notes": ["Its energy isn't settled. The crystal itself has a lower form, into which the defect lets it relax. With the atom put back, the supercell of 96 atoms relaxes to 3 meV per atom under the crystal, or 0.28 eV in all. There Mo has moved furthest, by 0.13 Å, and to within 0.1 Å the space group is Cmc2_1. In a metal, so small a gain may come from the sampling of k-points. In a supercell of 96 atoms that repeats every 9.9 Å, the calculation gave 2.25 eV for the vacancy on N2, against N₂ molecules. The vacancy is set against the supercell relaxed without it, which lies 0.28 eV under the undistorted crystal. A lone vacancy's energy in this crystal may be very different, so nothing here counts as a value. A learned potential (PET-OMat) gave DFT its first guess."]}, "run_times": {"this_property": ["The learned potential PET-OMat, relaxations of a supercell with a vacancy (95 atoms, 2 defect positions): 38 s on 16 vCPUs (AMD EPYC).", "r²SCAN relaxation in a fixed cell, 3 runs (3×3×3 k-mesh): from 90 s (95 atoms, 5 steps) to 2.8 min (96 atoms, 5 steps) on 16 vCPUs (AMD EPYC), summing to 7.1 min.", "r²SCAN single point, 9 runs: from 16 s (16 atoms, 1,080 k-points) to 7.8 min (96 atoms, 180 k-points) on 16 vCPUs (AMD EPYC), summing to 26 min.", "r²SCAN single point (16 atoms, 162 k-points): 16 s on 4 vCPUs (AMD EPYC).", "Together these used 9.1 vCPU-hours.", "Its runs, timed or not, include those on the perfect crystal, but not any shared ones behind its element's energy."]}}